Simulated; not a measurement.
{"formula": "Ba2Cr2OSe2F2", "space_group": "I4/mmm", "property": "orbital make-up of the electronic states", "method": {"name": "r²SCAN, with Löwdin's projections of the states", "program": "our DFT code", "known_error": "In our tests on 61 crystals, our DFT code and VASP agreed within 0.05 eV on a centre and 1 point on a share nine times in ten, but another choice of orbitals often changes a share by 10 to 60% of itself, and typically moves a centre by 0.1 eV, or by 0.3 for an early metal's d and 0.7 for a metal's p."}, "notes": ["Our DFT code projects the states on free atoms' orbitals, made orthogonal by Löwdin's method, and our own script averages over energy, so counts and shares are approximate.", "A shell's centre is the mean energy of the middle 80% of its filled states, over all its element's atoms, and its marks are the means around their 10% and 90% points. Its count includes its share of the bonds, so a formally empty shell has one too.", "What a shell has below the lowest energy that is counted, as in the 2s bands of N, O and F, is left out, so its count can be short.", "Energies are from the Fermi level, and states are counted down to −12 eV, or −17 for Ba 5p. A shell may have gaps between its marks, so its centre is a mean and needn't be a level. Weight in a distant band can pull a mark far out, and the centre too.", "Densities of states are of both spins, and are converged to about 5%, except beside narrow peaks and in dips. Those at the Fermi level are averaged over about 0.1 eV, so beside a steep edge they take in its tail.", "The rest of the states lies in shells that aren't named, such as most elements' outer s, or in no orbital, as between the atoms. Most metals' empty p shells aren't projected on, so their neighbours' counts and shares take in part of that weight.", "The empty d shell of Ba is projected on for the shares, and not for the counts.", "The d shell of Ba is wide enough to take in part of the neighbours' states, so its weight at the Fermi level can be too high.", "These states are calculated without spin–orbit coupling, which would split Ba 5p and Se 4p.", "The remaining notes are on the crystal's structure and ground state.", "Without a U, r²SCAN can turn an insulating oxide or halide with moments into a metal.", "r²SCAN can give a metal moments that are too large, or that the real one lacks, and can choose the wrong order.", "r²SCAN puts the magnetic metals Cr, Fe and Co too low in energy beside many of their compounds, so this crystal's energy above the hull may be too high."], "values": {"filled_shells": {"Ba 5p": {"electrons_per_atom": 5.9, "centre_eV": -13.53, "lower_mark_eV": -14.2, "upper_mark_eV": -12.2}, "Cr 3d": {"electrons_per_atom": 4.6, "centre_eV": -2.35, "lower_mark_eV": -5.1, "upper_mark_eV": -0.7}, "O 2p": {"electrons_per_atom": 5.1, "centre_eV": -5.44, "lower_mark_eV": -6.8, "upper_mark_eV": -2.5}, "Se 4p": {"electrons_per_atom": 5.1, "centre_eV": -3.63, "lower_mark_eV": -5.1, "upper_mark_eV": -1.7}, "F 2p": {"electrons_per_atom": 5.7, "centre_eV": -6.13, "lower_mark_eV": -6.5, "upper_mark_eV": -5.6}}, "states_at_the_fermi_level_per_eV_per_atom": 0.081, "mean_states_per_eV_per_atom_in_ranges_from_the_fermi_level": {"−1.5 to 0 eV": 0.23, "−0.3 to 0 eV": 0.21, "0 to 0.3 eV": 0.12, "0 to 1.5 eV": 0.16}, "shares_at_the_fermi_level_percent": {"Cr 3d": 64, "Se 4p": 27, "Ba 5d": 5, "the rest": 4}, "states_at_the_fermi_level_per_eV_per_atom_of_its_element": {"Ba 5d": 0.018, "Cr 3d": 0.23, "O 2p": 0.002, "Se 4p": 0.096, "F 2p": 0.001}}, "structure": {"cell": {"a": 4.17, "c": 20.024}, "sites": [["Ba", "4e", 0, 0, 0.1705], ["Cr", "4c", 0, 0.5, 0], ["O", "2a", 0, 0, 0], ["Se", "4e", 0, 0, 0.4099], ["F", "4d", 0, 0.5, 0.25]], "relaxed_in": "r²SCAN", "starting_structure": "a calculated one from the Open Quantum Materials Database"}, "ground_state": {"method": "r²SCAN", "program": "our DFT code", "energy_above_hull_meV_per_atom": 52, "magnetic_order": "antiferromagnetic"}, "notes_on_the_results": {"notes": ["Within 1.5 eV of the Fermi level the density of states, per eV and atom and averaged over about 0.1 eV, is highest (0.88) at the lower end of that range. Unaveraged, it is under 0.002, as in a gap or a very light band, from about −1.17 to −0.62 eV."]}, "run_times": {"this_property": ["Our DFT code, r²SCAN single point with density of states, 2 runs (9 atoms, 9×9×9 k-mesh, 16×16×16 k-mesh for the density of states, spin-polarised): 1.8 to 1.9 min each on 16 vCPUs (AMD EPYC).", "Of these, the runs added for the analysis of the shells (methods run: r²SCAN) used 30 vCPU-minutes.", "Of these, the runs added for the analysis of the Fermi level (methods run: r²SCAN) used 29 vCPU-minutes.", "A calculation may also rest on runs that weren't added for it."]}}